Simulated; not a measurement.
{"formula": "LiCu(SO4)(OH)", "space_group": "P2_1/m", "property": "band gap", "method": {"name": "HSE06, without phonons or spin–orbit coupling", "program": "dft", "known_error": "In our tests on nine magnetic oxides of copper, HSE06's gap was always wider than the measured one, by 1.4 eV on average."}, "notes": ["The least direct gap is taken within one spin.", "HSE06's band edges were sought on its k-mesh, at points where the ground state's bands lie at or near their edges, and where its own levels pointed to a narrower gap. So a place that symmetry doesn't fix is usually taken from those bands, and is only rough.", "Excitations within a partly filled d shell can absorb light far below this gap.", "Coordinates of k are in the reciprocal axes of the conventional cell.", "The remaining notes are on the crystal's structure and ground state.", "r²SCAN can choose the wrong magnetic order, or give one to a crystal that really has none."], "caution": "The crystal's structure or ground state is in some doubt; see the notes after the results.", "values": {"band_gap_eV": 4.1, "gap_type": "between opposite spins", "valence_top_at": "Γ", "conduction_bottom_at": "near k = (0, 0.38, 0)", "least_direct_gap_eV": 4.29, "least_direct_gap_at": "zone-boundary point k = (0.5, 0, −0.5)", "sizes_of_the_largest_moments_within_atomic_spheres_μB": {"Cu": 0.77}}, "structure": {"cell": {"a": 4.62, "b": 5.685, "c": 7.64, "beta": 95.08}, "sites": [["Li", "2e", 0.218, 0.25, 0.3414], ["Cu", "2a", 0, 0, 0], ["H", "2e", 0.6955, 0.25, 0.1694], ["S", "2e", 0.4228, 0.25, 0.7431], ["O", "2e", 0.2191, 0.25, 0.5871], ["O", "2e", 0.2503, 0.25, 0.9069], ["O", "2e", 0.8993, 0.25, 0.1491], ["O", "4f", 0.3978, 0.5361, 0.2418]], "relaxed_in": "r²SCAN", "starting_structure": "a calculated one from the Alexandria database"}, "ground_state": {"method": "r²SCAN", "program": "dft", "energy_above_hull_meV_per_atom": 15, "band_gap_eV": 1.63, "magnetic_order": "ferromagnetic", "kind_of_order_is_decided_in_this_method": false}, "notes_on_the_results": {"notes": ["The valence top is in the majority spin, and the conduction bottom in the other.", "The remaining notes are on the crystal's structure and ground state.", "The magnetic order is undecided, since the lowest states are too close to rank with confidence."]}, "run_times": {"this_property": ["HSE06 single point with band energies (18 atoms, 36 k-points, bands at 9 k-points, spin-polarised): 39 s on 16 vCPUs (Intel Xeon)."]}}